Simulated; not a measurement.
{"formula": "Ba2SnO2Se2", "space_group": "I4/mmm", "property": "relaxed structure and formation energy", "method": {"name": "r²SCAN", "program": "dft", "known_error": "On compounds other than oxides and halides in our tests, it missed measured formation enthalpies by 0.06 eV per atom and volumes by 1.6% on average. Its competing phases and elements may have used one too. Put on one zero, their energies agreed within 0.13 meV per atom in nine of ten, but about one magnetic run in fifty ended in another state."}, "notes": ["A learned potential took the relaxation's first steps, and DFT finished it. No distortion of lower symmetry was looked for, except any that an order of spins or orbitals brings, so the crystal may be unstable against one.", "The values with spin–orbit coupling rest on a further run, with no atom moved. All the others leave it out.", "The hull is built from a list of measured and predicted phases of these elements, in the same method. Most of those were relaxed by a learned potential and then loosely by DFT, which in a few left the potential's cell as it was.", "Our list of phases has no other structure of this formula, so none was compared.", "With spin–orbit coupling a gap in r²SCAN is usually too narrow, so it needn't be nearer the real one than the gap without."], "caution": "Some of these results are doubtful; see the notes after them.", "structure": {"cell": {"a": 4.44, "c": 16.037}, "sites": [["Ba", "4e", 0, 0, 0.3802], ["Sn", "2a", 0, 0, 0], ["O", "4c", 0, 0.5, 0], ["Se", "4e", 0, 0, 0.164]], "relaxed_in": "r²SCAN", "before_relaxation": {"source": "a calculated one from the Alexandria database", "space_group": "I4/mmm", "cell": {"a": 4.488, "c": 16.296}, "sites": [["Ba", "4e", 0, 0, 0.3805], ["Sn", "2a", 0, 0, 0], ["O", "4c", 0, 0.5, 0], ["Se", "4e", 0, 0, 0.1636]]}}, "values": {"formation_energy_eV_per_atom": -2.078, "energy_above_hull_meV_per_atom": 88, "cohesive_energy_eV_per_atom": 4.66, "band_gap_eV": 0.49, "gap_is_direct": true, "least_direct_gap_eV": 0.49, "density_g_per_cm3": 6.13, "volume_Å3_per_atom": 22.58, "magnetic_order": "none", "formation_energy_with_spin_orbit_eV_per_atom": -2.075, "band_gap_with_spin_orbit_eV": 0.35, "least_direct_gap_with_spin_orbit_eV": 0.35, "dimensions_of_bonding": 3, "is_polar": false, "nearest_neighbours_Å": {"Sn–O": 2.22, "Sn–Se": 2.63, "Ba–O": 2.94}, "neighbours": {"Ba": "4 O at 2.94 Å and 5 Se (4 at 3.22 and 1 at 3.47 Å)", "Sn": "4 O at 2.22 Å and 2 Se at 2.63 Å [SnO₄Se₂ octahedron]", "O": "2 Sn at 2.22 Å (180° apart) and 4 Ba at 2.94 Å", "Se": "1 Sn at 2.63 Å and 5 Ba (4 at 3.22 and 1 at 3.47 Å)"}, "shortest_distances_of_other_pairs_Å": {"Ba–Sn": 3.68, "Ba–Ba": 3.84}, "lowest_mixture_of_other_formulas": [{"formula": "BaSe", "space_group": "Fm-3m", "share_of_atoms": 0.571, "formation_energy_eV_per_atom": -2.389, "structure_is_from": "the Materials Project"}, {"formula": "SnO2", "space_group": "P4_2/mnm", "share_of_atoms": 0.429, "formation_energy_eV_per_atom": -1.869, "structure_is_from": "the Materials Project"}], "energy_above_that_mixture_meV_per_atom": 88}, "notes_on_the_results": {"notes": ["With a gap as narrow as this crystal's, r²SCAN can put the wrong valley lowest, as it does in Ge.", "Through its 4 O and 5 Se, Ba shares faces with 5 Ba and 4 Sn, edges with 4 Ba, and corners with 8 Ba and 1 Sn. Through its 4 O and 2 Se, Sn shares faces with 8 Ba, and corners with 2 Ba and 4 Sn (Sn–O–Sn 180°).", "The formation energy is relative to bcc Ba, grey Sn, O₂ molecules and trigonal Se.", "No moments survive from a start with parallel spins.", "The band gap is direct, at Γ.", "In r²SCAN, a gap as narrow as this crystal's is often half the real one, or less."]}, "run_times": {"relaxation_and_ground_state": ["The learned potential PET-MAD, first guess at the structure, which DFT may not use (7 atoms): 18 s on 4 vCPUs (AMD EPYC).", "r²SCAN single point, 3 runs (7 atoms): from 7 s (72 k-points) to 11 s (243 k-points) on 4 vCPUs, summing to 26 s.", "r²SCAN relaxation (7 atoms, 147 k-points, 5 steps): 15 s on 4 vCPUs (AMD EPYC).", "r²SCAN single point with band energies, 2 runs (7 atoms, 147 k-points): 7 s (bands at 3 k-points) and 13 s (bands at 87 k-points) on 4 vCPUs.", "r²SCAN+SOC single point with band energies (7 atoms, 72 k-points, bands at 9 k-points): 14 s on 4 vCPUs (AMD EPYC).", "r²SCAN+SOC single point with band energies (7 atoms, 72 k-points, with a search for the band edges over many further k-points): 10 s on 16 vCPUs (AMD EPYC).", "Together these used 8.9 vCPU-minutes."]}}